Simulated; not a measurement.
{"material": "amorphous Ge₄₈Se₄₀Te₁₂", "nominal_atomic_percent": {"Ge": 48.0, "Se": 40.0, "Te": 12.0}, "how_its_cells_were_made": "A learned potential (a NEP) cooled 6 melts of about 100 atoms (starting temperature 1200 K) at 0.7 K/ps, under 0.3 GPa, and another, PET-MAD, annealed them. VASP, in r²SCAN+rVV10 without spin, then relaxed each glass's atoms and volume at 0 K. The melts were cooled under a load, which was chosen to bring six trial glasses near their measured densities. So fast a quench leaves more disorder than a real glass has, and the composition may really crystallise or unmix.", "cell": "Number 6 of 6. One cell's values scatter about the glass's.", "atoms_in_the_cell": {"Ge": 48, "Se": 40, "Te": 12}, "structure": {"method": "A learned potential's quench, last relaxed in r²SCAN+rVV10 by our DFT code.", "cubic_cell_side_angstrom": 14.2, "positions_angstrom": {"Ge": [[13.34, 3.35, 7.69], [5.87, 6.08, 6.55], [10.13, 10.37, 9.46], [8.7, 7.43, 10.78], [8.85, 3.78, 11.6], [13.88, 1.77, 0.55], [12.82, 12.61, 10.64], [12.62, 12.54, 13.26], [3.68, 13.84, 13.37], [1.26, 3.46, 13.57], [13.95, 5.75, 3.87], [3.9, 11.74, 6.44], [0.82, 13.99, 6.83], [7.33, 5.71, 4.57], [5.81, 2.82, 5.65], [1.53, 13.84, 11.97], [4.05, 4.88, 2.4], [5.35, 1.55, 10.62], [10.02, 14.09, 1.7], [1.77, 6.49, 7.84], [10.23, 10.34, 6.96], [5.83, 6.83, 12.73], [4.63, 7.34, 3.01], [11.88, 5.94, 9.38], [8.19, 3.49, 8.14], [5.32, 10.56, 1.35], [5.08, 13.47, 2.99], [12.83, 2.48, 11.38], [13.76, 10.31, 13.65], [12.94, 3.44, 3.57], [8.62, 11.27, 3.87], [13.73, 7.92, 1.54], [4.86, 7.15, 9.4], [3.5, 6.2, 6.13], [13.86, 10.38, 9.69], [0.03, 6.89, 6.12], [11.09, 8.46, 5.5], [8.14, 12.7, 13.38], [2.12, 8.01, 11.44], [5.16, 3.06, 12.72], [12.12, 12.35, 4.21], [3.26, 13.85, 9.38], [11.42, 1.76, 0.83], [9.28, 2.75, 4.48], [4.32, 0.87, 6.43], [7.74, 6.19, 0.19], [14.02, 6.35, 10.89], [10.95, 14.14, 7.72]], "Se": [[4.14, 8.52, 0.97], [11.86, 9.36, 10.77], [8.13, 9.74, 10.62], [7.38, 3.71, 13.61], [10.96, 12.07, 0.77], [13.42, 9.09, 6.2], [9.43, 5.08, 5.37], [6.42, 8.06, 7.69], [12.74, 8.18, 13.6], [3.63, 12.34, 1.13], [9.78, 6.9, 8.73], [3.15, 13.65, 4.81], [7.2, 10.49, 0.0], [5.68, 4.07, 7.95], [7.74, 0.08, 1.05], [11.46, 3.48, 9.4], [2.08, 8.57, 8.98], [7.97, 1.64, 6.42], [1.71, 2.06, 11.56], [10.96, 10.17, 3.67], [8.22, 11.39, 6.34], [12.08, 7.07, 3.02], [2.45, 1.54, 7.85], [12.02, 12.08, 6.78], [0.36, 13.65, 0.12], [1.15, 4.8, 9.39], [1.9, 12.07, 7.99], [13.28, 4.69, 12.57], [9.86, 13.61, 4.04], [1.22, 10.39, 11.83], [0.46, 10.12, 1.68], [1.12, 6.17, 1.94], [9.64, 6.79, 12.83], [5.32, 13.37, 7.95], [7.76, 1.93, 10.17], [11.25, 3.87, 1.89], [0.41, 1.91, 2.84], [5.45, 11.09, 3.67], [12.34, 5.6, 6.96], [6.83, 5.93, 10.62]], "Te": [[13.38, 0.5, 8.97], [6.58, 3.98, 2.78], [10.4, 1.64, 12.65], [3.74, 5.26, 12.64], [10.19, 12.95, 10.14], [7.16, 8.04, 3.5], [4.79, 8.97, 11.48], [3.96, 1.85, 0.56], [11.79, 2.12, 5.53], [2.79, 4.12, 4.74], [3.01, 8.4, 4.84], [5.79, 13.35, 11.91]]}}, "density": {"method": "The volume that VASP's r²SCAN+rVV10 gave after the learned potential's quench.", "known_error": "It was about 4% under the measured density in 32 chalcogenide glasses and films.", "g_per_cm3": 4.74}, "thermal_conductivity": {"method": "Calculated by the harmonic theory of Allen and Feldman, in r²SCAN+rVV10 without spin, by our plane-wave PAW DFT code. That relaxed the cell's atoms again at its volume, to 0.003 eV/Å, and found its force constants by perturbation theory, at 300 eV and Γ. They were interpolated to 4×4×4 wavevectors, with the long-ranged forces of the Born charges. A mode's diffusivity sums its couplings to the others by the heat flux, and we gave that sum's delta function a Gaussian's standard deviation of 0.4 meV, which is four spacings of the lower half of the modes. The modes have Bose–Einstein statistics, and the structure is frozen at every temperature. Anharmonicity, the long free paths of sound waves, any electrons' heat and a film's interfaces are left out.", "known_error": "It usually reads low, and it failed its check on changes. For about 35 chalcogenide glasses and films at room temperature, it gave a median of about 0.75 of the measured value, and 0.6 to 1.15 for eight in ten. Most bulk selenides read about 0.7, as did Ge₂Sb₂Te₅, the best-measured film, while one laboratory's films and two Te-rich glasses mostly read high. It followed the changes among bulk Ge–Ga–Se glasses, but among like tellurides it did worse than assuming none. Other temperatures are unchecked, and many such glasses soften or crystallise below 600 K.", "at_300_k_w_per_m_k": 0.164, "along_x_y_and_z_at_300_k_w_per_m_k": [0.16, 0.158, 0.175], "by_temperature_w_per_m_k": {"100 K": 0.147, "150 K": 0.157, "200 K": 0.161, "250 K": 0.163, "300 K": 0.164, "400 K": 0.165, "500 K": 0.166, "600 K": 0.166}}, "dielectric_response": {"method": "Perturbation theory in r²SCAN+rVV10 by our DFT code, on one shifted k-point, with the ions' part from the harmonic modes at Γ. One soft mode can dominate that part in a cell.", "known_error": "These weren't checked against measurements, and defect levels in a quenched cell's gap can inflate them. In 99 chalcogenide cells the electronic constant was a median 6% above that of a method in VASP, and the static one 9%. In this cell, the program warned that the k-points may be too few for this response.", "electronic_dielectric_constant": 11.0, "static_dielectric_constant": 18.6, "mean_born_charges_e": {"Ge": 2.04, "Se": -1.94, "Te": -1.7}}, "run_times": ["r²SCAN+rVV10 relaxation, perturbation theory with a field and Allen–Feldman sums in our DFT code (100 atoms): 1,014 s on 16 vCPUs (AMD EPYC)."]}